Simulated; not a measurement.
{"formula": "FeMoO4F", "space_group": "P4/nmm", "property": "magnetocrystalline anisotropy and orbital moments", "method": {"name": "r²SCAN with spin–orbit coupling, in the projected form, by second variation", "program": "dft", "known_error": "On insulators with first-row d³ or high-spin d⁵ ions in our tests, it missed the measured anisotropy by up to 0.35 meV per magnetic atom. On eight of those in the DFT code, second variation missed by up to 0.13 meV, which was half of that crystal's measured value, and gave the wrong sign for one with a tiny anisotropy. r²SCAN has no unique form for spins that can tilt. On 60 random magnets with small cells, in the DFT code but with older PAW data and coarser k-meshes, the spin–orbit part in its multicollinear form, which we trust less, differed from the projected form's by a median of 21%, and had the other sign for 6. In the projected form, second variation came within 10% of self-consistent runs for 56 of the 58 of those that had both."}, "notes": ["These values belong to the calculated collinear order, which may well not be the real one, and another order would have others.", "The anisotropy is for 0 K, and includes the dipolar energy. We haven't tested the orbital moments against measurements.", "The remaining notes are on the crystal's structure and ground state.", "In our tests on oxides, the gap in r²SCAN with a U missed measured ones by 0.5 eV on average, and was about as often too wide as too narrow.", "r²SCAN+U can choose the wrong magnetic order, or give one to a crystal that really has none."], "values": {"anisotropy_constant_MJ_per_m3": -0.24, "anisotropy_energy_meV_per_magnetic_atom": -0.14, "easy_plane_at_right_angles_to": "c", "direction_is_clear_of_the_known_error": false, "orbital_moments_μB": {"spins along c": {"Fe": 0.012}, "spins along [110]": {"Fe": 0.012}}}, "structure": {"origin_choice": 2, "cell": {"a": 6.872, "c": 4.021}, "sites": [["Fe", "2c", 0.25, 0.25, 0.26], ["Mo", "2a", 0.75, 0.25, 0], ["O", "8i", 0.25, 0.5373, 0.2455], ["F", "2c", 0.25, 0.25, 0.7497]], "relaxed_in": "r²SCAN+U (U = 2.5 eV on Fe and 2.7 eV on Mo)", "starting_structure": "a calculated one from the Open Quantum Materials Database"}, "ground_state": {"method": "r²SCAN+U", "program": "dft", "energy_above_hull_meV_per_atom": 10, "magnetic_order": "antiferromagnetic"}, "notes_on_the_results": {"notes": ["In the calculated order, spins are opposed in all of the Fe–Fe pairs at 4.02 Å and in half at 5.23 Å. The real crystal's pattern can be another.", "Spin–orbit coupling is added to the collinear state by second variation. In r²SCAN the spin moments within atomic spheres are Fe ±3.94, O ±0.07, F ±0.03 μB. This calculation leaves out the U, so its moments and gap differ from the ground state's. Without spin–orbit coupling, and on a rough k-mesh, the gap is about 1.7 eV.", "The spins come out lying in the plane at right angles to c. Along c they cost 0.140 meV per magnetic atom more, so K = −0.236 MJ/m³, to within about 0.001 from the k-points and their smearing. In our tests on insulators semilocal functionals have missed by as much as this K, so which direction is easiest is in some doubt. The order has less symmetry than the crystal, and these directions are for one of its domains.", "In meV per magnetic atom, the energy along [110] less that along c is made of −0.087 from spin–orbit coupling in second variation and −0.053 from the dipolar fields between the atoms (without a sample's shape). Half the change in each element's spin–orbit energy is Fe −0.073, Mo −0.005, O +0.035, F −0.052. That splits what two elements cause together equally between them, and would add up to the first part if second order were exact.", "Orbital moments are means over a site's atoms, projected on orthogonalised (Löwdin) atomic orbitals, in second variation, and positive where parallel to the atom's spin.", "The dipolar part is summed over the spin density of the run without spin–orbit coupling. It leaves out each atom's field on itself, taking an atom to be all the points that lie nearest to it. With touching spheres as the atoms, it would be −0.050 meV per magnetic atom, in place of −0.053.", "In its projected form, r²SCAN sees the spin density only along the direction that is being tested, so a tilt of the spins away from that direction has no exchange field.", "The finest k-mesh has 216 points, with a smearing of 0.05 eV. The directions are compared by their free energies at that smearing. The PAW data and the cutoff, of 627 eV, are the defaults of the DFT code."]}, "run_times": {"this_property": ["r²SCAN single point (28 atoms, 3×3×3 k-mesh, spin-polarised): 38 s on 8 vCPUs (Intel Xeon).", "NumPy and SciPy, dipolar sum over the spin density: 34 s on 8 vCPUs (Intel Xeon).", "r²SCAN single point with force-theorem magnetic anisotropy, continued from the converged state (28 atoms, 3×3×3 k-mesh, 6×6×6 k-mesh for the non-self-consistent bands, spin-polarised): 4.8 min on 8 vCPUs (Intel Xeon).", "Together these used 48 vCPU-minutes."]}}